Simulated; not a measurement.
{"formula": "La2Rh5Ga2Sn", "space_group": "P4/mbm", "property": "Mössbauer parameters", "of": {"nucleus": "119Sn"}, "method": {"name": "r²SCAN", "program": "dft", "known_error": "In our tests its isomer shifts missed 27 measured ones by 0.12 mm/s on average, and its splittings were typically a quarter off, and too large for tin(II)."}, "notes": ["The parameters are for atoms at rest. Velocities are for the γ ray of 23.87 keV. The splitting has the sign of eQVzz, for the excited level's tabulated quadrupole moment Q of −132 mb (Stone, IAEA, INDC(NDS)-0833, 2021).", "The isomer shift is against CaSnO₃ or SnO₂, from the density at the nucleus by a straight line that is fitted to the measured shifts of 27 sites. How well it ranks similar crystals hasn't been tested.", "Spin–orbit coupling is left out, which can move the gradients at and beside Sn. In our tests it moved some heavy elements' by next to nothing, and Bi's in Bi₂Se₃ by over half."], "values": {"sites": {"Sn": {"isomer_shift_mm_per_s": 1.53, "quadrupole_splitting_mm_per_s": -0.71, "Vzz_1e21_V_per_m2": 8.53, "asymmetry": 0, "Vzz_axis": "along c"}}}, "structure": {"cell": {"a": 10.021, "c": 3.604}, "sites": [["La", "4g", 0.1767, 0.6767, 0], ["Rh", "2c", 0, 0.5, 0.5], ["Rh", "8j", 0.0677, 0.2113, 0.5], ["Ga", "4g", 0.3796, 0.8796, 0], ["Sn", "2a", 0, 0, 0]], "relaxed_in": "r²SCAN", "starting_structure": "a calculated one from the Alexandria database"}, "ground_state": {"method": "r²SCAN", "program": "dft", "energy_above_hull_meV_per_atom": 52, "magnetic_order": "none"}, "notes_on_the_results": {"notes": ["By Löwdin's projections, Sn's valence shell holds 1.34 s and 2.75 p electrons, of which the p orbital along the axis of Vzz holds 0.84 electrons, and the two across it 0.95 each on average. These counts move charge from anions to cations, so they compare only between sites with like neighbours, and to about 0.03 electron. In our tests an imbalance of under 0.2 electron followed the gradient poorly. In a few test crystals an s electron was worth about +3.6 mm/s of shift, and a p electron −0.4."]}, "run_times": {"this_property": ["r²SCAN single point with electric field gradients, 2 runs (20 atoms): 22 s (252 k-points) and 43 s (550 k-points) on 16 vCPUs (Intel Xeon).", "r²SCAN single point (20 atoms, 252 k-points): 29 s on 16 vCPUs (Intel Xeon).", "Together these used 25 vCPU-minutes."]}}